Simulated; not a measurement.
{"formula": "ScTiZnGa", "space_group": "F-43m", "property": "altermagnetism and spin splitting", "method": {"name": "r²SCAN", "program": "dft", "known_error": "Its classing of a given order agreed with a second analysis for all 137 antiferromagnets in our tests, so it is as sure as the calculated order and structure."}, "notes": ["The remaining notes are on the crystal's structure and ground state.", "r²SCAN can give a metal moments that are too large, or that the real one lacks, and can choose the wrong order."], "caution": "The crystal's structure or ground state is in some doubt; see the notes after the results.", "values": {"is_altermagnet": false, "largest_spin_moment_within_a_sphere_μB": 1.03}, "structure": {"cell": {"a": 6.484}, "sites": [["Sc", "4a", 0, 0, 0], ["Ti", "4b", 0.5, 0.5, 0.5], ["Zn", "4c", 0.25, 0.25, 0.25], ["Ga", "4d", 0.75, 0.75, 0.75]], "relaxed_in": "r²SCAN", "starting_structure": "a calculated one from the Open Quantum Materials Database"}, "ground_state": {"method": "r²SCAN", "program": "dft", "energy_above_hull_meV_per_atom": 79, "magnetic_order": "antiferromagnetic"}, "notes_on_the_results": {"notes": ["In the calculated order, spins are opposed in 2/3 of the Ti–Ti pairs at 4.58 Å and in 1/3 at 6.48 Å. The real crystal's pattern can be another.", "It isn't an altermagnet, since a translation takes one spin's atoms to the other's, which makes the two spins' bands the same at every k-point. None of the orders that were searched is one.", "The remaining notes are on the crystal's structure and ground state.", "In its magnetic order, a distortion strains the crystal by up to 2.8%, which is averaged out in the structure that is given."]}}